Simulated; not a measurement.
{"formula": "Ba2Ca2Sb2S", "space_group": "I4/mmm", "property": "lattice thermal conductivity", "of": {"temperature_K": 300}, "method": {"name": "harmonic phonons by finite displacements in r²SCAN+rVV10", "program": "Our DFT code for the forces and phonopy 4.13 for the interpolation, with our own scripts for the force constants and sums", "known_error": "In our tests of r²SCAN, 11 of 136 crystals with a measured structure had an imaginary mode, and in 7 crystals whose lowest mode was at 20i to 73i cm⁻¹, VASP's lay within 9 cm⁻¹ of it."}, "notes": ["Wavevectors q are in the reciprocal axes of the conventional cell.", "The values leave out spin–orbit coupling.", "The remaining notes are on the crystal's structure and ground state.", "Without spin–orbit coupling, a narrow gap in r²SCAN+rVV10 of a compound of Sb, Te, Hg or Tl can be too wide as well as too narrow.", "With spin–orbit coupling a gap in r²SCAN+rVV10 is usually too narrow, so it needn't be nearer the real one than the gap without."], "values": {"conductivity_W_per_m_K": null}, "structure": {"cell": {"a": 5.221, "c": 17.949}, "sites": [["Ba", "4e", 0, 0, 0.1742], ["Ca", "4c", 0, 0.5, 0], ["Sb", "4e", 0, 0, 0.3738], ["S", "2a", 0, 0, 0]], "relaxed_in": "r²SCAN+rVV10", "starting_structure": "a calculated one from the Alexandria database"}, "ground_state": {"method": "r²SCAN+rVV10", "program": "our DFT code", "energy_above_hull_meV_per_atom": 0, "magnetic_order": "none"}, "notes_on_the_results": {"notes": ["No conductivity was calculated, since the Boltzmann equation needs every phonon to be real.", "There are imaginary modes at 1 of the 4 wavevectors that were calculated. The lowest calculated mode is 46i cm⁻¹ at q = (1/2, 1/2, 0). It has 100% of its kinetic energy on Ca, and moves the atoms mostly perpendicular to c. Ca moves furthest. So the crystal would distort at 0 K, unless zero-point motion prevents it. Heat can make such a structure stable, which harmonic phonons can't show."]}, "run_times": {"this_property": ["Our DFT code, r²SCAN+rVV10 single point (7 atoms, 256 k-points): 18 s on 4 vCPUs (AMD EPYC).", "Our DFT code, r²SCAN+rVV10 single point, 24 runs: from 15 s (7 atoms, 256 k-points) to 32 s (14 atoms, 128 k-points) on 16 vCPUs (AMD EPYC), summing to 9.5 min.", "Our DFT code, r²SCAN DFPT permittivity and Born charges with their ground state (7 atoms, 100 k-points, 600-point k-mesh for the density and further k-points of its own for the field's response): 31 s on 16 vCPUs (AMD EPYC).", "phonopy, phonon spectrum and thermal properties from given force constants (7 atoms): 2 s on 4 vCPUs (AMD EPYC).", "phonopy, phonon density of states from given force constants (7 atoms): 2 s on 4 vCPUs (AMD EPYC).", "Together these used 2.7 vCPU-hours."]}}